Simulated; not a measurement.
{"formula": "BiPaSe4", "space_group": "P2/m", "property": "spin–orbit splittings at the band edges", "method": {"name": "r²SCAN with spin–orbit coupling", "program": "dft", "known_error": "In our tests on 11 semiconductors with no atom heavier than tellurium, r²SCAN's split-off energies were typically 5% under the measured ones (in Carrier and Wei, arXiv:cond-mat/0403409), while its gaps are usually too narrow, and its spin splittings have had only one test against measurement (Sakano et al., arXiv:1205.3005)."}, "notes": ["The bands, and so the gap, were made self-consistent with spin–orbit coupling, with no atom moved.", "The crystal has an inversion, which with time reversal keeps every level twofold, so no band's spins are split.", "Coordinates of k are in the reciprocal axes of the conventional cell.", "The remaining notes are on the crystal's structure and ground state.", "Few compounds of Pa have been made, so a missing competing phase is likelier than usual.", "Without spin–orbit coupling, the gap in r²SCAN+rVV10 of a compound of Pb, Bi or Po can be far wider than the real one, as it is in PbTe and Bi₂Te₃.", "With spin–orbit coupling a gap in r²SCAN+rVV10 is usually too narrow, so it needn't be nearer the real one than the gap without."], "structure": {"cell": {"a": 6.153, "b": 4.171, "c": 7.151, "beta": 89.79}, "sites": [["Bi", "1a", 0, 0, 0], ["Pa", "1f", 0, 0.5, 0.5], ["Se", "2m", 0.2503, 0, 0.6502], ["Se", "2n", 0.2558, 0.5, 0.1852]], "relaxed_in": "r²SCAN+rVV10", "starting_structure": "a calculated one from the Alexandria database"}, "values": {"r²SCAN_gap_without_the_coupling_eV": 1.45, "r²SCAN_gap_with_the_coupling_eV": 1.25, "valence_top_at": "zone-boundary point k = (0.5, 0.5, 0)", "conduction_bottom_at": "zone-boundary point k = (0, 0.5, 0.5)", "valence_spin_splitting_meV": 0, "valence_spin_splitting_coefficient_α_eV_Å": 0, "conduction_spin_splitting_meV": 0, "conduction_spin_splitting_coefficient_α_eV_Å": 0}, "ground_state": {"method": "r²SCAN+rVV10", "program": "dft", "energy_above_hull_meV_per_atom": 9, "magnetic_order": "none"}, "notes_on_the_results": {"notes": ["Without the coupling, neither edge is a threefold level that lies clear of the other bands, so no split-off energy is given."]}, "run_times": {"this_property": ["r²SCAN single point, 2 runs (6 atoms): 10 s (48 k-points) and 12 s (210 k-points) on 4 vCPUs (Intel Xeon).", "r²SCAN single point with band energies, 2 runs (6 atoms, 48 k-points): 18 s (bands at 56 k-points) and 21 s (bands at 119 k-points) on 4 vCPUs (Intel Xeon).", "r²SCAN+SOC single point with band energies (6 atoms, 48 k-points, with a search for the band edges over many further k-points): 7 s on 16 vCPUs (AMD EPYC).", "Together these used 5.9 vCPU-minutes."]}}